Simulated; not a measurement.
{"formula": "V2CrSi", "space_group": "P4_2/mmc", "property": "relaxed structure and formation energy", "method": {"name": "r²SCAN", "program": "dft", "known_error": "On magnetic metals in our tests, it missed measured formation enthalpies by 0.08 eV per atom and volumes by 2% on average. Its competing phases and elements may have used any of our builds. Put on one zero, their energies agreed within 0.13 meV per atom in nine of ten, but about one magnetic run in fifty ended in another state."}, "notes": ["A learned potential took the relaxation's first steps, and DFT finished it. No distortion of lower symmetry was looked for, except any that an order of spins or orbitals brings, so the crystal may be unstable against one.", "The hull is built from a list of measured and predicted phases of these elements, in the same method. Most of those were relaxed by a learned potential and then loosely by DFT, which in a few left the potential's cell as it was.", "In our tests the cohesive energies of 22 transition metals missed by 0.4 eV per atom on average, and a compound carries its elements' errors in proportion.", "The states at the Fermi level are averaged over about 0.1 eV.", "The formation energy is relative to bcc V, antiferromagnetic bcc Cr and diamond Si.", "r²SCAN puts the magnetic metals Cr, Fe and Co too low in energy beside many of their compounds, so one that has been made can seem unstable, most of all where that element is among its competing phases. In our tests, the formation energies of CoSb, Co₂P, Zr₂Co, HfCo₂, FeGe, FeSi and Cr₃Si lay about 0.1 to 0.2 eV per atom above measured ones, but those of Pt's alloys with Cr or Fe (CrPt₃, FePt, FePt₃ and Fe₃Pt) lay about as far below.", "r²SCAN can give a metal moments that are too large, or that the real one lacks, and can choose the wrong order."], "structure": {"cell": {"a": 4.61, "c": 4.636}, "sites": [["V", "4j", 0.249, 0, 0], ["Cr", "2f", 0.5, 0.5, 0.25], ["Si", "2c", 0, 0.5, 0]], "relaxed_in": "r²SCAN", "before_relaxation": {"source": "a calculated one from the Open Quantum Materials Database", "space_group": "P4_2/mmc", "cell": {"a": 4.598, "c": 4.645}, "sites": [["V", "4j", 0.2506, 0, 0], ["Cr", "2f", 0.5, 0.5, 0.25], ["Si", "2c", 0, 0.5, 0]]}}, "values": {"formation_energy_eV_per_atom": -0.438, "energy_above_hull_meV_per_atom": 0, "cohesive_energy_eV_per_atom": 4.81, "band_gap_eV": 0.0, "states_at_fermi_level_per_eV_per_atom": 0.52, "unenhanced_sommerfeld_coefficient_mJ_per_K2_per_mol_of_atoms": 1.21, "density_g_per_cm3": 6.13, "volume_Å3_per_atom": 12.32, "magnetic_order": "antiferromagnetic", "kind_of_order_is_decided_in_this_method": true, "net_moment_μB_per_formula_unit": 0.0, "dimensions_of_bonding": 3, "is_polar": false, "nearest_neighbours_Å": {"V–V": 2.3, "Cr–Cr": 2.32, "V–Si": 2.58}, "neighbours": {"V": "6 V (1 at 2.30, 1 at 2.31 and 4 at 2.83 Å), 4 Si (2 at 2.58 and 2 at 2.59 Å) and 4 Cr at 2.83 Å", "Cr": "2 Cr at 2.32 Å (180° apart), 4 Si at 2.58 Å and 8 V at 2.83 Å", "Si": "8 V (4 at 2.58 and 4 at 2.59 Å) and 4 Cr at 2.58 Å [icosahedron]"}, "lowest_mixture_of_other_formulas": [{"formula": "V5Si3", "space_group": "I4/mcm", "share_of_atoms": 0.5, "formation_energy_eV_per_atom": -0.622, "structure_is_from": "the Materials Project"}, {"formula": "V3Si", "space_group": "Pm-3n", "share_of_atoms": 0.25, "formation_energy_eV_per_atom": -0.509, "structure_is_from": "the Materials Project"}, {"formula": "Cr", "share_of_atoms": 0.25}], "energy_above_that_mixture_meV_per_atom": 0}, "notes_on_the_results": {"notes": ["Another structure of this formula, one from OQMD in space group Ama2, lies 2 meV per atom below the crystal, which counts as a tie, and has nearly the same volume."]}, "run_times": {"relaxation_and_ground_state": ["The learned potential PET-OMat, first guess at the structure, which DFT may not use (8 atoms): 13 s on 4 vCPUs (AMD EPYC).", "r²SCAN single point, 17 runs: from 6 s (8 atoms, 320 k-points, light settings) to 39 s (8 atoms, 896 k-points, spin-polarised) on 4 vCPUs (AMD EPYC), summing to 4.1 min.", "r²SCAN single point, 9 runs (16 atoms, spin-polarised): from 6 s (160 k-points, light settings) to 22 s (448 k-points) on 16 vCPUs, summing to 1.9 min.", "r²SCAN relaxation, 2 runs (8 atoms, 360 k-points): 12 s (5 steps) and 15 s (6 steps) on 4 vCPUs (AMD EPYC).", "r²SCAN relaxation, 4 runs (spin-polarised): from 15 s (8 atoms, 320 k-points, 6 steps) to 22 s (16 atoms, 200 k-points, 9 steps) on 16 vCPUs (AMD EPYC), summing to 69 s.", "r²SCAN single point with band energies (16 atoms, 448 k-points, bands at 128 k-points, spin-polarised): 26 s on 16 vCPUs (AMD EPYC).", "Together these used 74 vCPU-minutes."]}}